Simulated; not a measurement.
{"formula": "RbAu4In6", "space_group": "P-6m2", "property": "optical response and colour of a metal", "method": {"name": "r²SCAN", "program": "dft", "known_error": "In our tests on 21 metals, its reflectance near 633 nm missed the measured one by 4 percentage points in the median, but by 19 to 28 in copper, TiN and AuAl₂, and in an earlier test by 38 in VN."}, "notes": ["The spectrum is that of independent particles, without local fields or spin–orbit coupling. The free electrons' damping isn't calculated, but taken as 0.1 eV. The transitions between bands are smeared by 0.1 eV, and their lifetimes, which would smooth peaks and dips, are left out.", "A reflectance is a flat surface's at normal incidence, and the colour is that of its mirror reflection in daylight. They and ε are means over polarisations. The film is free-standing and has that mean ε, and the sunlight is AM1.5G. The sphere is far smaller than the wavelength, and a value for a range is a mean over photon energy.", "r²SCAN puts the filled d bands of Au too high, so any transitions from them begin too low, in a true metal by some tenths of an eV.", "The lowest plasmon is taken as the first energy at which ε₁ rises through zero with an ε₂ under 2, or under 5 if that zero is sharp. The strongest peak of energy loss can lie far higher. Over 8 eV ε₁ often grazes zero, so the plasmon can be many eV wide, and another zero could have counted. Its energy hasn't been tested against measurement."], "structure": {"cell": {"a": 8.13, "c": 4.536}, "sites": [["Rb", "1a", 0, 0, 0], ["Au", "1c", "1/3", "2/3", 0], ["Au", "3k", 0.7944, 0.2056, 0.5], ["In", "3j", 0.535, 0.465, 0], ["In", "3k", 0.1974, 0.8026, 0.5]], "relaxed_in": "r²SCAN", "starting_structure": "a measured one from the Crystallography Open Database"}, "values": {"unscreened_plasma_energy_of_free_electrons_eV": 5.2, "least_unscreened_plasma_energy_over_polarisations_eV": 4.49, "polarisation_of_plasmon_and_onset": "along c", "lowest_plasmon_eV": 10.16, "interband_onset_eV": null, "reflectance_percent": {"450 nm": 70, "550 nm": 69, "633 nm": 73, "650 nm": 73}, "permittivity_at_633_nm": {"ε1": -17, "ε2": 18}, "interband_ε2": {"0.5 eV": 119, "0.75 eV": 103, "1 eV": 71, "1.25 eV": 39, "1.5 eV": 23, "2 eV": 17, "3 eV": 8.4, "5 eV": 3.0}, "plasmonic_quality_−ε1/ε2_at_633_nm": 0.94, "colour_CIELAB": {"L*": 87, "a*": 2, "b*": 0, "C*": 2}, "sunlight_absorbed_by_an_opaque_piece_percent": 23, "daylight_through_a_10_nm_film_percent": 24, "width_of_hyperbolic_range_eV": 0.0, "absorption_of_a_small_sphere_in_water_um2_per_um3": {"400 to 700 nm": 14, "700 to 1350 nm": 2.5}, "mean_interband_ε2_from_800_to_2500_nm": 70}, "ground_state": {"method": "r²SCAN", "program": "dft", "energy_above_hull_meV_per_atom": 4, "magnetic_order": "none"}, "notes_on_the_results": {"notes": ["The free electrons' plasma energy is 5.20 eV (4.5 across c and 6.4 along c). The plasmon is given for light polarised along c, where the crystal conducts best. With the transitions between bands, the lowest plasmon lies at 10.16 eV, where that polarisation's ε₁ rises through zero and ε₂, with the free electrons' part, is 1.2.", "For light polarised along c, the ε₂ of the transitions between bands is already over 1 at 0.3 eV, the lowest energy that is looked at, so no onset is given. A clear window, in which it stays under 1 just above the plasmon, is looked for only where the plasmon lies under 5 eV.", "The absorption of a small sphere of it in water has no strong, clear peak between 0.5 and 5 eV, but rises to 175 μm² per μm³ by 5 eV. The sphere's plasmon needs ε₁ near −3.5 and a small ε₂."]}, "run_times": {"this_property": ["r²SCAN single point with independent-particle optics (11 atoms, 270 k-points, 73 empty bands): 58 min on 4 vCPUs (AMD EPYC)."]}}